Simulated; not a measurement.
{"formula": "Ba2Ag4Ga3Sn", "space_group": "P-4m2", "property": "orbital make-up of the electronic states", "method": {"name": "r²SCAN, with Löwdin's projections of the states", "program": "our DFT code", "known_error": "In our tests on 61 crystals, our DFT code and VASP agreed within 0.05 eV on a centre and 1 point on a share nine times in ten, but another choice of orbitals often changes a share by 10 to 60% of itself, and typically moves a centre by 0.1 eV, or by 0.3 for an early metal's d and 0.7 for a metal's p."}, "notes": ["Our DFT code projects the states on free atoms' orbitals, made orthogonal by Löwdin's method, and our own script averages over energy, so counts and shares are approximate.", "A shell's centre is the mean energy of the middle 80% of its filled states, over all its element's atoms, and its marks are the means around their 10% and 90% points. Its count includes its share of the bonds, so a formally empty shell has one too.", "Energies are from the Fermi level, and states are counted down to −12 eV, or −17 for Ba 5p, Ga 4s, Ga 4p, Sn 5s and Sn 5p. A shell may have gaps between its marks, so its centre is a mean and needn't be a level. Weight in a distant band can pull a mark far out, and the centre too.", "Densities of states are of both spins, and are converged to about 5%, except beside narrow peaks and in dips. Those at the Fermi level are averaged over about 0.1 eV, so beside a steep edge they take in its tail.", "The rest of the states lies in shells that aren't named, such as most elements' outer s, or in no orbital, as between the atoms. Most metals' empty p shells aren't projected on, so their neighbours' counts and shares take in part of that weight.", "The empty d shell of Ba is projected on for the shares, and not for the counts.", "The d shell of Ba is wide enough to take in part of the neighbours' states, so its weight at the Fermi level can be too high.", "These states are calculated without spin–orbit coupling, which would split Ba 5p and Sn 5p."], "structure": {"cell": {"a": 4.715, "c": 10.927}, "sites": [["Ba", "2g", 0, 0.5, 0.2459], ["Ag", "1a", 0, 0, 0], ["Ag", "1b", 0.5, 0.5, 0], ["Ag", "2g", 0, 0.5, 0.6412], ["Ga", "1c", 0.5, 0.5, 0.5], ["Ga", "2g", 0, 0.5, 0.8873], ["Sn", "1d", 0, 0, 0.5]], "relaxed_in": "r²SCAN", "starting_structure": "a calculated one from the Alexandria database"}, "values": {"filled_shells": {"Ba 5p": {"electrons_per_atom": 6.0, "centre_eV": -13.67, "lower_mark_eV": -13.8, "upper_mark_eV": -13.1}, "Ag 4d": {"electrons_per_atom": 9.8, "centre_eV": -5.12, "lower_mark_eV": -5.8, "upper_mark_eV": -4.4}, "Ga 4s": {"electrons_per_atom": 1.5, "centre_eV": -6.02, "lower_mark_eV": -7.9, "upper_mark_eV": -1.8}, "Ga 4p": {"electrons_per_atom": 2.6, "centre_eV": -2.2, "lower_mark_eV": -6.2, "upper_mark_eV": -0.3}, "Sn 5s": {"electrons_per_atom": 1.6, "centre_eV": -7.17, "lower_mark_eV": -8.9, "upper_mark_eV": -2.6}, "Sn 5p": {"electrons_per_atom": 3.1, "centre_eV": -2.4, "lower_mark_eV": -6.2, "upper_mark_eV": -0.4}}, "states_at_the_fermi_level_per_eV_per_atom": 0.58, "mean_states_per_eV_per_atom_in_ranges_from_the_fermi_level": {"−1.5 to 0 eV": 0.47, "−0.3 to 0 eV": 0.48, "0 to 0.3 eV": 0.53, "0 to 1.5 eV": 0.42}, "shares_at_the_fermi_level_percent": {"Ga 4p": 49, "Ba 5d": 25, "Sn 5p": 9, "Ag 4d": 6, "Ga 4s": 3, "Sn 5s": 1, "the rest": 8}, "states_at_the_fermi_level_per_eV_per_atom_of_its_element": {"Ba 5d": 0.73, "Ag 4d": 0.081, "Ga 4s": 0.061, "Ga 4p": 0.95, "Sn 5s": 0.045, "Sn 5p": 0.5}}, "ground_state": {"method": "r²SCAN", "program": "our DFT code", "energy_above_hull_meV_per_atom": 72, "magnetic_order": "none"}, "notes_on_the_results": {"notes": ["Within 1.5 eV of the Fermi level the density of states, per eV and atom and averaged over about 0.1 eV, is highest (0.59) at +0.05 eV. It stays above half of that from −1.93 to +1.23 eV, which reaches beyond those 1.5 eV. Within 1.5 eV of the Fermi level it is lowest (0.22) at the upper end of that range."]}, "run_times": {"this_property": ["Our DFT code, r²SCAN single point with density of states, 2 runs (10 atoms, 256 k-points, 1,176-point k-mesh for the density of states): 38 to 42 s each on 16 vCPUs (AMD EPYC).", "Of these, the runs added for the analysis of the shells (methods run: r²SCAN) used 10 vCPU-minutes.", "Of these, the runs added for the analysis of the Fermi level (methods run: r²SCAN) used 11 vCPU-minutes.", "A calculation may also rest on runs that weren't added for it."]}}